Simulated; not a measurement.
{"formula": "ZrAg9", "space_group": "C2/m", "property": "orbital make-up of the electronic states", "method": {"name": "r²SCAN, with Löwdin's projections of the states", "program": "our DFT code", "known_error": "In our tests on 61 crystals, our DFT code and VASP agreed within 0.05 eV on a centre and 1 point on a share nine times in ten, but another choice of orbitals often changes a share by 10 to 60% of itself, and typically moves a centre by 0.1 eV, or by 0.3 for an early metal's d and 0.7 for a metal's p."}, "notes": ["Our DFT code projects the states on free atoms' orbitals, made orthogonal by Löwdin's method, and our own script averages over energy, so counts and shares are approximate.", "A shell's centre is the mean energy of the middle 80% of its filled states, over all its element's atoms, and its marks are the means around their 10% and 90% points. Its count includes its share of the bonds, so a formally empty shell has one too.", "Energies are from the Fermi level, and states are counted down to −12 eV, or −17 for Zr 4d. A shell may have gaps between its marks, so its centre is a mean and needn't be a level. Weight in a distant band can pull a mark far out, and the centre too.", "Densities of states are of both spins, and are converged to about 5%, except beside narrow peaks and in dips. Those at the Fermi level are averaged over about 0.1 eV, so beside a steep edge they take in its tail."], "caution": "Some of these results are doubtful; see the notes after them.", "values": {"filled_shells": {"Zr 4d": {"electrons_per_atom": 3.2, "centre_eV": -2.23, "lower_mark_eV": -6.0, "upper_mark_eV": -0.2}, "Ag 4d": {"electrons_per_atom": 9.8, "centre_eV": -4.9, "lower_mark_eV": -6.2, "upper_mark_eV": -3.6}}, "states_at_the_fermi_level_per_eV_per_atom": 0.39, "mean_states_per_eV_per_atom_in_ranges_from_the_fermi_level": {"−1.5 to 0 eV": 0.35, "−0.3 to 0 eV": 0.4, "0 to 0.3 eV": 0.32, "0 to 1.5 eV": 0.41}, "shares_at_the_fermi_level_percent": {"Zr 4d": 39, "Ag 4d": 11, "the rest": 49}, "states_at_the_fermi_level_per_eV_per_atom_of_its_element": {"Zr 4d": 1.54, "Ag 4d": 0.05}}, "structure": {"cell": {"a": 9.219, "b": 4.084, "c": 9.404, "beta": 91.18}, "sites": [["Zr", "2a", 0, 0, 0], ["Ag", "2d", 0, 0.5, 0.5], ["Ag", "4i", 0.0996, 0, 0.3045], ["Ag", "4i", 0.2014, 0, 0.5995], ["Ag", "4i", 0.2989, 0, 0.8987], ["Ag", "4i", 0.401, 0, 0.2045]], "relaxed_in": "r²SCAN", "starting_structure": "a calculated one, made by putting other elements into a structure from the Materials Project or the Crystallography Open Database and relaxing it with the learned potential PET-OMat"}, "ground_state": {"method": "r²SCAN", "program": "our DFT code", "energy_above_hull_meV_per_atom": 33, "magnetic_order": "none"}, "notes_on_the_results": {"notes": ["Within 1.5 eV of the Fermi level the density of states, per eV and atom and averaged over about 0.1 eV, is highest (0.56) at the upper end of that range. Within 1.5 eV of the Fermi level it is lowest (0.26) at the lower end of that range.", "The rest of the states lies in shells that aren't named, such as most elements' outer s, or in no orbital, as between the atoms. At the Fermi level it is so large that the named shells are a poor description. Most metals' empty p shells aren't projected on, so their neighbours' counts and shares take in part of that weight."]}, "run_times": {"this_property": ["Our DFT code, r²SCAN single point with density of states (10 atoms, 400 k-points, 2,268-point k-mesh for the density of states): 54 s on 16 vCPUs (AMD EPYC)."]}}